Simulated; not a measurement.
{"formula": "BaV2O6", "space_group": "C222", "property": "Seebeck coefficient against doping and temperature", "of": {"carriers": "holes"}, "method": {"name": "Boltzmann equation at a constant relaxation time, on r²SCAN's bands with spin–orbit coupling", "program": "The DFT code and BoltzTraP2 26.3.1"}, "notes": ["BoltzTraP2 interpolated the bands from 96 k-points that symmetry leaves distinct, and misses further points near the edges by about 1 meV.", "Each mass is that of one parabolic band with as many holes and the same conductivity or Seebeck coefficient.", "The values without an axis are for grains of all orientations side by side.", "While one sign of carrier conducts, the coefficient depends on how the relaxation time changes with energy, and not on its length. The second set of values has scattering in proportion to the density of states, which in doped crystals missed measurements by more, nearly always falling short, and sometimes had the wrong sign.", "The highest power factor is sought among the dopings of 10¹⁷ to 10²¹ per cm³ that give the coefficient the carriers' own sign, and leave the Fermi level within 0.5 eV of the gap.", "Doping only moves the Fermi level in the static crystal's bands, which is crude at 10²¹ per cm³. Phonon drag and polarons are left out, and whether the crystal can be so doped or so heated isn't calculated.", "The remaining notes are on the crystal's structure and ground state.", "In our tests on thirteen oxides of pentavalent V, the gap in r²SCAN was from 13% narrower than the measured one to 30% wider, and more often wider."], "caution": "Some of these results are doubtful; see the notes after them.", "structure": {"cell": {"a": 8.479, "b": 12.667, "c": 7.929}, "sites": [["Ba", "2a", 0, 0, 0], ["Ba", "4h", 0, 0.1638, 0.5], ["V", "4k", 0.25, 0.25, 0.9346], ["V", "8l", 0.176, 0.4265, 0.2599], ["O", "4j", 0, 0.5, 0.2464], ["O", "8l", 0.094, 0.2257, 0.8178], ["O", "8l", 0.1671, 0.001, 0.7005], ["O", "8l", 0.1686, 0.3402, 0.4124], ["O", "8l", 0.2244, 0.3668, 0.0615]], "relaxed_in": "r²SCAN", "starting_structure": "a calculated one from the Materials Project"}, "values": {"net_doping_per_cm3": [1e+18, 1e+19, 1e+20, 1e+21], "seebeck_coefficient_microvolt_per_K": {"300 K": [662, 464, 266, 77], "600 K": [722, 524, 326, 129], "900 K": [765, 567, 369, 172]}, "seebeck_coefficient_with_scattering_by_density_of_states_microvolt_per_K": {"300 K": [623, 425, 232, 47], "600 K": [688, 490, 292, 92], "900 K": [730, 532, 333, 134]}, "seebeck_coefficient_by_axis_microvolt_per_K": {"a": {"300 K": [666, 468, 271, 82], "600 K": [723, 525, 326, 128], "900 K": [761, 562, 364, 165]}, "b": {"300 K": [640, 442, 249, 120], "600 K": [789, 591, 396, 227], "900 K": [861, 663, 466, 276]}, "c": {"300 K": [658, 460, 263, 68], "600 K": [714, 515, 317, 118], "900 K": [756, 558, 359, 162]}}, "conductivity_over_relaxation_time_1e18_per_ohm_m_s": {"300 K": [0.0082, 0.082, 0.81, 6.6], "600 K": [0.0054, 0.054, 0.53, 4.3], "900 K": [0.0033, 0.033, 0.33, 2.8]}, "conductivity_over_relaxation_time_by_axis_1e18_per_ohm_m_s": {"a": {"300 K": [0.013, 0.13, 1.3, 11], "600 K": [0.0091, 0.091, 0.89, 7.2], "900 K": [0.0056, 0.055, 0.54, 4.6]}, "b": {"300 K": [0.0009, 0.0089, 0.084, 0.6], "600 K": [0.0007, 0.007, 0.069, 0.66], "900 K": [0.00064, 0.0064, 0.064, 0.63]}, "c": {"300 K": [0.01, 0.1, 1.0, 8.0], "600 K": [0.0065, 0.065, 0.63, 4.9], "900 K": [0.0038, 0.038, 0.38, 3.1]}}, "fermi_level_below_the_valence_band_top_eV": {"300 K": [-0.14, -0.08, -0.02, 0.08], "600 K": [-0.34, -0.22, -0.1, 0.04], "900 K": [-0.57, -0.39, -0.21, -0.02]}, "conductivity_mass_in_electron_masses": {"300 K": [3.4, 3.4, 3.5, 4.3], "600 K": [5.2, 5.2, 5.3, 6.6], "900 K": [8.4, 8.4, 8.6, 10]}, "seebeck_mass_in_electron_masses": {"300 K": [3.7, 3.7, 3.6, 2.7], "600 K": [2.9, 2.9, 2.9, 2.5], "900 K": [2.7, 2.7, 2.7, 2.5]}, "highest_power_factor_over_relaxation_time_1e10_W_per_m_K2_s": {"300 K": 7.1, "600 K": 8.5, "900 K": 8.4}, "doping_at_that_power_factor_per_cm3": {"300 K": 3e+20, "600 K": 5e+20, "900 K": 7e+20}, "seebeck_coefficient_at_that_power_factor_microvolt_per_K": {"300 K": 176, "600 K": 194, "900 K": 198}, "gap_of_these_bands_eV": 3.14}, "ground_state": {"method": "r²SCAN", "program": "dft", "energy_above_hull_meV_per_atom": 0, "magnetic_order": "none"}, "notes_on_the_results": {"notes": ["The bands have a gap of 3.14 eV, against a gap of 3.14 eV without spin–orbit coupling.", "Within 0.3 eV of their top, the valence bands have maxima at the zone-boundary point k = (0, 1, 0) (one valley), at Γ (one valley, 0.15 eV lower), at the zone-boundary point k = (0, 1, 0.5) (one valley, 0.18 eV lower), at Γ (one valley, 0.23 eV lower) and further off at other points. Here k is in the reciprocal axes of the conventional cell. Valleys with a barrier of under 15 meV between them count as one.", "The remaining notes are on the crystal's structure and ground state.", "Only estimates put some other structures of this formula higher, so one may still be lower. They rest partly on a stored DFT result in the DFT code's r²SCAN+rVV10, shifted by a fit to the scale of the DFT code's r²SCAN, and partly on a structure that a learned potential relaxed, and DFT didn't."], "on_the_method": {"known_error": "In our only tests with gaps over 1 eV in r²SCAN, on three oxides and TiCoSb, whose gaps reach 2.2 eV, it fell short of all 14 measured coefficients, typically by a third."}}, "run_times": {"this_property": ["r²SCAN+SOC single point with band energies, 2 runs (27 atoms, 3×3×3 k-mesh): 46 s (bands at 24 k-points) and 2.9 min (bands at 108 k-points) on 16 vCPUs (AMD EPYC).", "BoltzTraP2, band interpolation and Boltzmann transport (27 atoms, 52 bands, 96 irreducible k-points): 8 s on 4 vCPUs (AMD EPYC).", "BoltzTraP2, band interpolation and search for valleys (27 atoms, 52 bands, 96 irreducible k-points): 2 s on 4 vCPUs (AMD EPYC).", "Together these used 59 vCPU-minutes."]}}